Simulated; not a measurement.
{"formula": "RbK3Te2", "space_group": "P-4m2", "property": "refractive index and optical absorption", "method": {"name": "r²SCAN+rVV10 by independent particles, moved to HSE06's gap, without excitons, local fields, phonons or spin–orbit coupling", "program": "dft", "known_error": "In our tests on 54 crystals with direct gaps over 1.2 eV, it missed the refractive index measured below the gap by 3% on average, while Abbe numbers were about a quarter too high, and absorption near the edge was often only half the measured."}, "notes": ["If p, d or f levels of Te form a band edge, spin–orbit coupling mixes them, which can brighten a weak or forbidden transition, though not one that parity forbids.", "The onsets share the error of HSE06's gap. In our tests on 150 semiconductors to which it gave 1 to 4 eV, HSE06 missed the measured gap by 0.3 eV on average, and was up to about 1 eV too narrow in ionic ones.", "The remaining notes are on the crystal's structure and ground state.", "The gap in r²SCAN+rVV10 is typically 20 to 30% too narrow, by our tests.", "With spin–orbit coupling a gap in r²SCAN+rVV10 is usually too narrow, so it needn't be nearer the real one than the gap without."], "caution": "Some of these results are doubtful; see the notes after them.", "structure": {"cell": {"a": 5.809, "c": 8.216}, "sites": [["Rb", "1a", 0, 0, 0], ["K", "1b", 0.5, 0.5, 0], ["K", "1c", 0.5, 0.5, 0.5], ["K", "1d", 0, 0, 0.5], ["Te", "2g", 0, 0.5, 0.2569]], "relaxed_in": "r²SCAN+rVV10", "starting_structure": "a calculated one from the Open Quantum Materials Database"}, "values": {"refractive_index_at_long_wavelengths": 1.87, "electronic_permittivity": 3.5, "refractive_index_at_589_nm": 1.99, "birefringence_at_long_wavelengths": 0.001, "birefringence_at_589_nm": 0.001, "abbe_number": 9.1, "onset_of_direct_absorption_at_1_per_μm_eV": 3.03, "onset_above_band_gap_eV": 0.16, "onset_of_direct_absorption_at_10_per_μm_eV": 3.65, "direct_absorption_at_589_nm_per_μm": 0, "efficiency_of_an_ideal_solar_cell_0.5_μm_thick_by_direct_absorption_percent": 4.1}, "ground_state": {"method": "r²SCAN+rVV10", "program": "dft", "energy_above_hull_meV_per_atom": 19, "magnetic_order": "none"}, "notes_on_the_results": {"notes": ["Every transition is moved up by 0.47 eV, which makes the least direct gap 2.93 eV, as in HSE06. The band gap in HSE06 is 2.86 eV, and without phonons nothing is absorbed between the two.", "The transition across r²SCAN+rVV10's least direct gap, at Γ, is weak: its Kane energy 2|p|²/m is 0.07 eV, as a mean over polarisations (0.10 across c and 0.00 along c). That is summed over the 2 transitions within about 0.03 eV of the lowest. The first transition at that point whose mean Kane energy is 1 eV or more lies 0.09 eV higher.", "Up to 10 eV, the mean ε₂, smoothed by 0.1 eV, has 5 peaks, of which the lowest in energy and the most prominent are 5.3 at 4.5 eV, 6.8 at 5.5 eV, 2.8 at 7.6 eV and 2.6 at 8.2 eV.", "Sunlight (AM1.5G) offers 2.6 mA/cm² above the band gap of 2.86 eV, of which a film 500 nm thick on a mirror, with no reflection at its front, absorbs 1.7 by direct transitions. With only the radiative loss of a perfect absorber with that gap, a film's efficiency would be 4.1%.", "Spin–orbit coupling, which is left out, narrows the least direct gap by 0.21 eV, and may move the onsets by as much. The Abbe number would be lower, with the edge so near to blue light."]}, "run_times": {"this_property": ["HSE06 single point (6 atoms, 32 k-points): 9 s on 16 vCPUs (AMD EPYC).", "r²SCAN+rVV10 single point with independent-particle optics (6 atoms, 64 k-points, 80 bands, k·p interpolation between the k-points): 42 s on 4 vCPUs (AMD EPYC).", "r²SCAN+rVV10 single point with independent-particle optics (6 atoms, 64 k-points, 1 k-point for the optics, 15 empty bands): 17 s on 4 vCPUs (AMD EPYC).", "Together these used 6.3 vCPU-minutes."]}}